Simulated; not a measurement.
{"formula": "NaLaNiWO6", "space_group": "P2_1/m", "property": "band gap", "method": {"name": "HSE06, without phonons or spin–orbit coupling, but for the values that name the coupling", "program": "dft", "known_error": "In our tests on 44 magnetic insulators of 3d metals, HSE06 missed the measured gap, mostly an edge of absorption, by 0.7 eV on average, and was usually too wide."}, "notes": ["Whether the gap is direct is judged in the zone of the magnetic cell, which is twice as large as the crystal's primitive cell and folds its bands.", "Excitations within a partly filled d shell can absorb light far below this gap.", "That is with the moments along c, and is only an estimate, since a magnet's band edges may be other states in the two methods.", "The remaining notes are on the crystal's structure and ground state.", "r²SCAN+U can choose the wrong magnetic order, or give one to a crystal that really has none."], "caution": "The crystal's structure or ground state is in some doubt; see the notes after the results.", "structure": {"cell": {"a": 5.529, "b": 5.503, "c": 7.837, "beta": 90.24}, "sites": [["Na", "2e", 0.2344, 0.25, 0.5], ["La", "2e", 0.2513, 0.25, -0.0014], ["Ni", "2e", 0.7476, 0.25, 0.7471], ["W", "2e", 0.7503, 0.25, 0.2707], ["O", "2e", 0.6661, 0.25, 0.4933], ["O", "2e", 0.8235, 0.25, 0.0069], ["O", "4f", 0.0148, 0.5058, 0.7192], ["O", "4f", 0.4914, 0.51, 0.7998]], "relaxed_in": "r²SCAN+U (U = 2.4 eV on Ni and 3 eV on W)", "starting_structure": "a calculated one from the Open Quantum Materials Database"}, "values": {"band_gap_eV": 4.51, "gap_type": "direct", "least_direct_gap_eV": 4.51, "band_gap_with_spin_orbit_eV": 4.4, "sizes_of_the_largest_moments_within_atomic_spheres_μB": {"Ni": 1.72}}, "ground_state": {"method": "r²SCAN+U", "program": "dft", "energy_above_hull_meV_per_atom": 0, "band_gap_eV": 3.65, "band_gap_with_spin_orbit_eV": 3.54, "magnetic_order": "antiferromagnetic"}, "notes_on_the_results": {"notes": ["The gap with spin–orbit coupling is HSE06's, less the 0.11 eV that the coupling takes from the gap in r²SCAN+U on this structure.", "The remaining notes are on the crystal's structure and ground state.", "The ground state's band edges weren't searched for again with spin–orbit coupling, so its gap with that may be too wide."]}, "run_times": {"this_property": ["HSE06 single point with band energies (40 atoms, 12 k-points, bands at 8 k-points, spin-polarised): 1.9 min on 16 vCPUs (AMD EPYC)."]}}